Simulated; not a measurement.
{"step": "Ti(C2H5)F3* + H* → TiF3* + C2H6*", "face": "γ-TiAl(110)", "about": "Part of a network of reactions for the thermal atomic layer deposition of TiAl on itself. The slab was cut from the crystal at rev-vdW-DF2's lattice (a = 2.808, c = 4.064 Å), and is 8.4 Å thick, with its lowest 57% of atoms held and Al outermost. Its indices are those of the usual four-atom cell, whose a is √2 times that one. In rev-vdW-DF2 it had the lowest surface energy, by only 1 to 3%, of 8 endings of 5 low-index faces that aren't polar, each in its smallest cell, at chemical potentials midway between those of the film's equilibria with its two neighbouring solids. In rev-vdW-DF2's tests of this slab with Cl, CO and an adatom, a finer k-mesh than the energies' moved an energy of adsorption by up to 0.02 eV (1.3%), a wider cell (where the site was the same) by 0.02 eV (1.4%), and more held layers by 0.09 eV (6.0%), where the percentages are of those energies' mean size. The film is taken to be this form of the crystal, though it may grow in another, or be amorphous. The clean slab has no moment in rev-vdW-DF2, but r²SCAN+rVV10 has a magnetic state that is 5 meV an atom lower, which isn't used.", "method": "Plane-wave PAW DFT in our DFT code. rev-vdW-DF2 made the structures and vibrations, from starts that learned potentials proposed, and r²SCAN+rVV10, optB88-vdW and RPBE are single points on those structures. optB88-vdW is close kin to rev-vdW-DF2, so their agreement shows little, and RPBE has no dispersion, so it binds large fragments too weakly. A star marks what is adsorbed. Each fragment is alone in its cell on a clean face, where a film that grows is crowded and rough. Energies are electronic, with no zero-point energy unless they say so. The slab is Al48Ti36, with its lowest 48 atoms held, in a cell of 1.37 nm² by 27.5 Å, with a dipole correction. Its k-mesh is 2×2 shifted for structures and 3×3 for energies, which are extrapolated from a Gaussian smearing of 0.2 eV. Each energy had a search for lower electronic states. rev-vdW-DF2's also tested for a magnet, and the other methods have spin only where it found one. Wavenumbers are with the slab held still, so by the reduced mass the stretch of a bond to one of its atoms is too low, by up to about half where that atom is much the lighter. Reactants and products are each at their lowest found, and apart, from runs that aren't among those timed here. Atoms count as bonded within 1.22 times the sum of their covalent radii plus 0.1 Å, and hollows of different stacking aren't told apart.", "search": "The learned potential PET-MAD began 18 scans and 40 guesses with the bonds half made, and refined the lowest, which it also tried at 24 other places. Another learned potential climbed from 32 copies of the lowest tops. DFT tried 4 of the lowest paths, and a lower one may exist. Moves between sites and conformers are taken to be faster than the step. One calculator jumped between all these structures, which is the likely cause of any warning on its trajectory's energy.", "known_errors": ["Against 15 barriers of small molecules on Ru, Rh, Ir and NiAl, derived from measurements (three are those of functionals that match molecular beams, one of them RPBE), the mean absolute error was 0.41 eV (46% of the mean size) in rev-vdW-DF2, 0.50 (55%) in r²SCAN+rVV10, 0.35 (39%) in optB88-vdW and 0.16 (18%) in RPBE. On average rev-vdW-DF2 put the 7 from the gas 0.56 eV (77%) too low, the 5 splittings on the surface 0.29 eV (31%) too low and the 3 recombinations 0.28 eV (22%) too high. In rev-vdW-DF2, 29 differences between them of over 0.2 eV (0.87 on average) were 58% off, and 86% had the right sign. So rev-vdW-DF2 missed our pass mark (0.2 eV and 25%, with differences under 50% off and 85% right in sign). RPBE met it. Trends between faces are barely tested. No measured case had a halogen, a precursor or a large ligand, or was on Mo or a silicide.", "In all 26 whole reactions that were checked against tabulated enthalpies (of metal halides, carbonyls and RuO₄), all four methods put the way from the gaseous precursor to the film too far uphill, by a mean 1.6 to 1.9 eV a molecule (47% to 57% of the mean size). Their spread doesn't show this error, and how it's shared among the steps is unknown.", "A random 162 steps were searched again on PET-MAD alone, about three times as hard and from another seed. In rev-vdW-DF2 its top was over 0.1 eV lower (about 14% of a typical barrier) in 24, and that much higher in 11. Only 10 of the lower ones were converged saddles that lead to the products, and those were at most 0.5 eV lower.", "As a test of the program alone, VASP made r²SCAN+rVV10 single points on the same structures for 1099 steps of smaller fragments without spin. Its barriers differed from our DFT code's by a mean 0.004 eV (0.6% of their mean size), and by at most 0.03."], "outcome": "The top is a saddle that was converged on DFT's forces, with a negative curvature along its mode. DFT relaxations from its two sides gave the structures before and after it. Those could stop at 0.05 eV/Å, so either may be a shelf and no true minimum.", "top_above_the_reactants_eV": {"rev-vdW-DF2": 1.23, "r²SCAN+rVV10": 1.33, "optB88-vdW": 1.21, "RPBE": 1.03, "range": "0.30 eV, 25% of their mean size (0.12 eV without RPBE)"}, "reaction_energy_eV": {"rev-vdW-DF2": 0.49, "r²SCAN+rVV10": 0.69, "optB88-vdW": 0.47, "RPBE": 0.0, "range": "0.69 eV, 167% of their mean size (0.22 eV without RPBE)", "signs": "too near zero to tell"}, "rates": {"about": "By transition-state theory, at kT/h over the highest in free energy of the top and the two sides, with no tunnelling, diffusion or count of equivalent paths. Where two fragments meet, a constant is per site, and is to be multiplied by both coverages. The adsorbate's atoms vibrate harmonically on a rigid slab, with imaginary modes and those under 50 cm⁻¹ raised to that, which understates the entropy of what is loosely bound.", "°C": [200, 300, 400], "forward": {"rev-vdW-DF2_zero_point_change_to_the_top_eV": -0.04, "rev-vdW-DF2_prefactor_over_the_top_at_300_°C_per_s": "4.2e+13", "log10_rate_constant_per_s": {"rev-vdW-DF2": [0.9, 3.2, 4.8], "r²SCAN+rVV10": [-0.2, 2.2, 4.0], "optB88-vdW": [1.0, 3.3, 4.9], "RPBE": [3.0, 4.9, 6.3], "range": [3.2, 2.7, 2.3], "range_without_RPBE": [1.2, 1.1, 0.9]}}, "backward": {"rev-vdW-DF2_zero_point_change_to_the_top_eV": -0.14, "rev-vdW-DF2_prefactor_over_the_top_at_300_°C_per_s": "5.2e+10", "log10_rate_constant_per_s": {"rev-vdW-DF2": [4.3, 5.4, 6.2], "r²SCAN+rVV10": [5.3, 6.3, 6.9], "optB88-vdW": [4.3, 5.4, 6.2], "RPBE": [1.2, 2.9, 4.0], "range": [4.1, 3.4, 2.9], "range_without_RPBE": [1.0, 0.9, 0.7]}}}, "in_rev-vdW-DF2": {"apart": {"Ti(C2H5)F3*": "Ti to 4 Al and 1 Ti; C to 1 Al; F to 1 Al (×3)", "H*": "H to 1 Al and 2 Ti", "TiF3*": "Ti to 4 Al and 1 Ti; F to 1 Al (×3)", "C2H6*": "no bond to the slab"}, "along_the_path": {"before": {"eV_against_the_top_on_the_structures_mesh": -0.21, "parting_Ti1–C2_Å": 2.12, "forming_C2–H12_Å": 2.16, "bonded": "Ti to 4 Al and 1 Ti; F to 1 Al (×3); H to 1 Al"}, "top": {"eV_against_the_top_on_the_structures_mesh": 0.0, "parting_Ti1–C2_Å": 2.26, "forming_C2–H12_Å": 1.58, "bonded": "Ti to 4 Al and 1 Ti; F to 1 Al (×3); H to 1 Al"}, "after": {"eV_against_the_top_on_the_structures_mesh": -0.78, "parting_Ti1–C2_Å": 3.09, "forming_C2–H12_Å": 1.11, "bonded": "Ti to 4 Al and 1 Ti; F to 1 Al (×3)"}}, "at_the_top": {"bonds_to_the_slab_Å": {"Ti1–Al(s)": [2.76, 2.86, 2.87, 3.0], "Ti1–Ti(s)": [2.85], "F9–Al(s)": [1.86], "F10–Al(s)": [1.83], "F11–Al(s)": [1.86], "H12–Al(s)": [1.88]}, "own_bonds_Å": {"Ti1–C2": 2.26, "C2–C5": 1.51, "Ti1–F9": 2.01, "Ti1–F10": 2.07, "Ti1–F11": 2.02, "Ti1–H12": 1.8}, "bader_charge_e": -1.79, "bader_charges_e": {"Ti1": 1.43, "C2": -0.22, "C5": 0.04, "F9": -0.86, "F10": -0.87, "F11": -0.86}, "work_function_eV": {"clean": 4.29, "with_it": 4.24}, "d_band_centre_of_the_bonded_atoms_when_clean_eV": 1.13, "largest_move_of_a_slab_atom_Å": 0.15, "wavenumbers_cm-1": "739i 66 69 109 124 138 156 174 183 207 218 293 318 326 337 354 392 417 443 656 745 897 959 1022 1131 1198 1358 1391 1429 1440 1551 2837 2918 2972 2998 3017", "structure_Å": "Ti1 0.00 0.00 1.54; C2 -0.88 1.04 3.34; H3 -0.05 0.49 3.84; H4 -1.83 0.59 3.66; C5 -0.80 2.52 3.61; H6 -1.62 3.06 3.11; H7 0.15 2.95 3.26; H8 -0.88 2.74 4.69; F9 -1.37 -1.42 1.91; F10 1.44 -1.45 1.85; F11 1.58 1.21 1.88; H12 -1.35 1.16 1.84; Ti(s) 0.12 -0.16 -1.31; Al(s) 2.11 -1.63 0.15; Al(s) -1.93 -1.59 0.14; Al(s) 2.16 1.27 0.12; Al(s) -1.97 1.25 0.06"}}, "doubts": ["Some of these results are doubtful; see the notes after them."], "notes_on_the_results": {"doubts": ["TiF3* has a moment, but r²SCAN+rVV10 would make the whole slab a magnet. So that method ran without spin, and its energy includes rev-vdW-DF2's change with spin, of -0.01 eV.", "TiF3* has a moment in RPBE that differs from rev-vdW-DF2's by over 2 μB, so that energy may include the slab's own magnetism."]}, "run_times": ["a search for a fragment's poses with the learned potential PET-MAD (95 atoms): 689 s on 16 vCPUs (AMD EPYC).", "a search for a step's saddles with the learned potential PET-MAD (96 atoms): 2,139 s on 16 vCPUs (AMD EPYC).", "rev-vdW-DF2 search for a saddle and its ends in our DFT code, with the learned potential PET-MAD choosing the steps, 2 runs (96 atoms): 589 to 1,216 s each on 16 vCPUs (AMD EPYC, Intel Xeon).", "rev-vdW-DF2 relaxation of a slab in our DFT code (84 atoms): 24 s on 16 vCPUs (AMD EPYC).", "rev-vdW-DF2 single point on a slab in our DFT code, with a search for lower electronic states, 3 runs (84 to 96 atoms): 22 to 361 s each on 16 vCPUs (AMD EPYC).", "r²SCAN+rVV10 single point on a slab in our DFT code, with a search for lower electronic states, 2 runs (84 to 96 atoms): 122 to 659 s each on 16 vCPUs (AMD EPYC, Intel Xeon).", "optB88-vdW single point on a slab in our DFT code, with a search for lower electronic states, 2 runs (84 to 96 atoms): 37 to 256 s each on 16 vCPUs (AMD EPYC, Intel Xeon).", "RPBE single point on a slab in our DFT code, with a search for lower electronic states, 2 runs (84 to 96 atoms): 27 to 177 s each on 16 vCPUs (AMD EPYC, Intel Xeon).", "searches for saddles and their ends with a learned potential, and not DFT (96 atoms): 19 s on one shared H100.", "rev-vdW-DF2 force constants of an adsorbate by finite differences in our DFT code, 2 runs (96 atoms): 435 to 2,062 s each on 16 vCPUs (AMD EPYC, Intel Xeon)."]}